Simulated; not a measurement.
{"property": "XPS core-level shifts at a defect", "host": "wurtzite ZnO", "formula": "ZnO", "space_group": "P6_3mc", "defect": "Cd on a site of Zn", "symbol": "Cd_Zn(0)", "charge": 0, "series": ["Core-level shifts of the host's atoms around a guest on a site of Zn in wurtzite ZnO"], "method": "Every value is calculated by DFT, and not measured, in the plane-wave PAW program VASP 6.6.1. The cell has 140 sites, on a lattice from r²SCAN in our DFT code, with one mean-value k-point, a cutoff of 410 eV, a finer grid for the density than usual and the PAW files Cd, O and Zn. The start is the lowest state of this charge in an earlier search of many sites, shapes and spins, in r²SCAN and HSE06. Its relaxation is in the meta-GGA r²SCAN, as a closed shell. That state's bonds, charges and core levels are used to choose at most three atoms, within 5.5 Å of the defect. On that structure, r²SCAN, the screened hybrid HSE06 and the GGA PBEsol give each one's binding energy as the difference of two total energies (ΔSCF), without and with a whole core hole. Its electron leaves the cell, the valence electrons relax, and the atoms and the other core electrons are held. The hole has no spin, and there is no spin–orbit coupling. Such an energy holds a constant of the PAW file, so only its shift is given, from a reference in the same supercell. Our own code aligns each cell with the perfect one by its far atoms' core levels, and takes out the potential of a charged defect's images, as Kumagai and Oba's point charges (Phys. Rev. B 89, 195205) in the crystal's calculated static permittivity. Bader charges are from critic2, with the smooth valence density summed in the whole density's basins, so they can differ from all-electron ones. The warm-ups start from neutral atoms' density, which in a charged cell draws a harmless warning from VASP's mixer (BRMIX).", "definitions": "A positive shift is to a higher binding energy. It's that between two peaks of one sample, with one Fermi level, in the limit of few defects. A defect that moves the Fermi level also moves all the peaks together, which isn't counted. A charged defect's own potential is counted, with no screening by free carriers or by a nearby defect of the other sign. The initial-state part is from the Kohn–Sham core level in the ground state, and the screening part is the rest, which is negative where the electrons screen the hole better than at the reference. The final state is the one that an SCF with a closed shell reached, and there are no satellites, widths or intensities. Few atoms lie beside a dilute defect, so a shift doesn't show that its peak could be seen. A small v is a vacancy.", "lab_check": "This method missed its lab check, whose mark was a mean miss of 25%. On 36 shifts of a host's atom with one or two known bonds changed, r²SCAN's mean miss was 0.63 eV, or 56% of the measured shifts' mean size (59% in HSE06 and 52% in PBEsol). Of the 34 that were measured at 0.3 eV or more, it gave 33 the right sign and 1 almost no shift, but it gave the smaller shift of Si–H in silicon the wrong sign. All are lines of O, C, Si, Ge or As, so no metal's line was checked, and none was measured at a lone defect in a bulk crystal. They are of the same bond at a surface, at an interface or in a film, where its strain, screening and charge differ. Our shift was too large in 13 of the 14 where our defect was charged (mostly O–H), and too small in 15 of the 22 where it was neutral. On 6 shifts between two forms of a guest, mostly in heavily doped or implanted samples, r²SCAN's mean miss was 2.55 eV (89%), with every sign right. Most of that miss is from two shifts in SiO₂ between forms of opposite charge, which it made about 2.5 times too large.", "known_error": "In our tests in r²SCAN, a cell about twice as large moved 35 shifts at 16 charged defects by a mean 0.02 eV (1.5% of their mean size) and at most 0.08, and 12 shifts at 6 neutral ones by a mean 0.04 eV (6%) and at most 0.15, at a deep defect in silicon. A cutoff of 600 eV with harder PAW files for the light elements moved 20 shifts by a mean 0.01 eV (0.7%). Like atoms' core levels in the perfect cells differ by up to 0.04 eV, and mostly by under 0.01, so a shift of under 0.1 eV means little. Searching 47 defects again, with three times the random moves, found a state that was over 0.1 eV lower at 5 of their 154 stable charges (3%), all in oxides.", "notes": ["Cd's own line isn't given, as this defect is the reference for Cd's other forms in this crystal."], "lines": [{"line": "O 1s", "atom": "O2", "which": "the O whose bonds the defect changes most, or one of several such, which is on or near a site of its own, 2.2 Å from the nearest part of the defect", "neighbours_in_r²SCAN": "3 Zn at 1.95 to 1.96 Å and 1 Cd at 2.16 Å", "Bader_charge_in_r²SCAN_e": -1.25, "against": "the line of O in the perfect crystal", "shift_eV": {"r²SCAN": -0.19, "HSE06": -0.17, "PBEsol": -0.18}, "agreement_between_methods": "The three methods agree on the sign. They span 0.02 eV, or 11% of their mean size.", "parts_in_r²SCAN_eV": {"initial_state": -0.11, "screening": -0.08}, "alignment_and_images_included_in_r²SCAN_eV": 0.03, "reference_sites_in_r²SCAN": [{"neighbours": "4 Zn at 1.97 to 1.98 Å", "Bader_charge_e": -1.27}]}, {"line": "Zn 2p", "atom": "Zn19", "which": "of the Zn at and around the defect, the one with the largest initial-state shift, which is on or near a site of its own, 5.2 Å from the nearest part of the defect", "neighbours_in_r²SCAN": "4 O at 1.97 to 1.99 Å", "Bader_charge_in_r²SCAN_e": 1.27, "against": "the line of Zn in the perfect crystal", "shift_eV": {"r²SCAN": 0.05, "HSE06": 0.06, "PBEsol": 0.04}, "agreement_between_methods": "The three methods agree that it's within 0.1 eV of zero. They span 0.02 eV.", "parts_in_r²SCAN_eV": {"initial_state": 0.06, "screening": -0.01}, "alignment_and_images_included_in_r²SCAN_eV": 0.03, "reference_sites_in_r²SCAN": [{"neighbours": "4 O at 1.97 to 1.98 Å", "Bader_charge_e": 1.27}]}], "structure_in_r²SCAN": {"shape": "One Cd lies on a 4-fold site of Zn, with 4 O at 2.16 to 2.18 Å.", "largest_force_eV_per_Å": 0.03, "triplet_above_the_closed_shell_at_this_structure_and_k_point_eV": 2.03, "nearest_and_most_shifted_atoms": {"columns": "atom, x, y and z (Å from the defect's middle), Bader charge (e), and initial-state shift (eV; O 1s and Zn 2p) from its own site in the perfect crystal, or for one of the defect's own atoms from its reference", "rows": ["Cd1 0.000 0.000 0.000 +1.20 –", "O2 -1.777 1.032 -0.681 -1.25 -0.11", "O3 1.778 1.032 -0.681 -1.25 -0.11", "O4 0.001 -2.055 -0.683 -1.25 -0.11", "O5 0.001 0.001 2.177 -1.26 -0.08", "O6 0.001 0.002 -3.190 -1.27 +0.11", "Zn7 -1.644 0.954 -2.637 +1.27 -0.01", "Zn8 1.647 0.954 -2.636 +1.27 -0.01", "Zn9 0.001 -1.901 -2.639 +1.27 -0.01", "Zn10 0.000 -1.899 2.655 +1.27 +0.00", "Zn11 -1.642 0.952 2.659 +1.27 +0.00", "Zn12 1.645 0.952 2.659 +1.27 +0.00", "Zn13 3.283 0.003 0.012 +1.27 -0.02", "Zn14 -3.284 0.003 0.011 +1.27 -0.02", "Zn15 -1.641 -2.852 0.011 +1.27 -0.02", "Zn16 -1.643 2.852 0.015 +1.27 -0.02", "O17 -3.232 -1.867 -0.614 -1.27 +0.05", "O18 3.234 -1.866 -0.614 -1.27 +0.06", "Zn19 0.000 0.005 -5.180 +1.27 +0.06"]}, "primitive_cell_Å": ["3.2354 0.0000 0.0000", "-1.6177 2.8020 0.0000", "0.0000 0.0000 5.2115"], "supercell_matrix": [[2, 4, -1], [1, -3, -1], [-4, -3, -1]], "nearest_image_Å": 12.4}, "run_times": ["r²SCAN relaxation in VASP, with core levels and a triplet's single point (140 atoms): 599 s on 16 vCPUs (AMD EPYC).", "r²SCAN relaxation of the perfect cell in VASP, with core levels (140 atoms): 606 s on 16 vCPUs (AMD EPYC).", "r²SCAN single point in VASP, and its Bader charges in critic2, 2 runs (140 atoms): 461 to 525 s each on 16 vCPUs (AMD EPYC).", "r²SCAN single points without a core hole and with each, in VASP, from a semilocal warm-up, 3 runs (140 atoms): 648 to 909 s each on 16 vCPUs (AMD EPYC, Intel Xeon).", "HSE06 single point without a core hole, in VASP, from a semilocal warm-up, 2 runs (140 atoms): 999 to 1,382 s each on 16 vCPUs (AMD EPYC, Intel Xeon).", "HSE06 single point with a core hole, in VASP, from a semilocal warm-up, 4 runs (140 atoms): 1,057 to 1,996 s each on 16 vCPUs (AMD EPYC, Intel Xeon).", "PBEsol single points without a core hole and with each, in VASP, from a semilocal warm-up, 3 runs (140 atoms): 512 to 588 s each on 16 vCPUs (AMD EPYC).", "PBEsol single point without a core hole, in VASP, from a semilocal warm-up (140 atoms): 241 s on 16 vCPUs (AMD EPYC)."]}